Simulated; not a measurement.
{"formula": "Sc13Al2", "space_group": "P-1", "property": "orbital make-up of the electronic states", "method": {"name": "r²SCAN, with Löwdin's projections of the states", "program": "our DFT code", "known_error": "In our tests on 61 crystals, our DFT code and VASP agreed within 0.05 eV on a centre and 1 point on a share nine times in ten, but another choice of orbitals often changes a share by 10 to 60% of itself, and typically moves a centre by 0.1 eV, or by 0.3 for an early metal's d and 0.7 for a metal's p."}, "notes": ["Our DFT code projects the states on free atoms' orbitals, made orthogonal by Löwdin's method, and our own script averages over energy, so counts and shares are approximate.", "A shell's centre is the mean energy of the middle 80% of its filled states, over all its element's atoms, and its marks are the means around their 10% and 90% points. Its count includes its share of the bonds, so a formally empty shell has one too.", "Energies are from the Fermi level, and states are counted down to −17 eV. A shell may have gaps between its marks, so its centre is a mean and needn't be a level. Weight in a distant band can pull a mark far out, and the centre too.", "Densities of states are of both spins, and are converged to about 5%, except beside narrow peaks and in dips. Those at the Fermi level are averaged over about 0.1 eV, so beside a steep edge they take in its tail.", "The rest of the states lies in shells that aren't named, such as most elements' outer s, or in no orbital, as between the atoms. Most metals' empty p shells aren't projected on, so their neighbours' counts and shares take in part of that weight.", "The d shell of Sc is wide enough to take in part of the neighbours' states, so its weight in the filled states and at the Fermi level can be too high."], "caution": "The crystal's structure or ground state is in some doubt; see the notes after the results.", "values": {"filled_shells": {"Sc 3d": {"electrons_per_atom": 1.9, "centre_eV": -0.88, "lower_mark_eV": -2.3, "upper_mark_eV": -0.2}, "Al 3p": {"electrons_per_atom": 2.8, "centre_eV": -1.91, "lower_mark_eV": -3.4, "upper_mark_eV": -0.5}}, "states_at_the_fermi_level_per_eV_per_atom": 0.98, "mean_states_per_eV_per_atom_in_ranges_from_the_fermi_level": {"−1.5 to 0 eV": 1.12, "−0.3 to 0 eV": 1.17, "0 to 0.3 eV": 1.04, "0 to 1.5 eV": 1.38}, "shares_at_the_fermi_level_percent": {"Sc 3d": 84, "Al 3p": 4, "the rest": 12}, "states_at_the_fermi_level_per_eV_per_atom_of_its_element": {"Sc 3d": 0.96, "Al 3p": 0.29}}, "structure": {"cell": {"a": 6.118, "b": 7.866, "c": 8.382, "alpha": 63.87, "beta": 89.07, "gamma": 79.88}, "sites": [["Sc", "1a", 0, 0, 0], ["Sc", "2i", 0.0423, 0.5018, 0.7086], ["Sc", "2i", 0.24, 0.0014, 0.5743], ["Sc", "2i", 0.252, 0.206, 0.1569], ["Sc", "2i", 0.2783, 0.6493, 0.9673], ["Sc", "2i", 0.4358, 0.168, 0.8178], ["Sc", "2i", 0.4665, 0.4001, 0.3813], ["Al", "2i", 0.1579, 0.7777, 0.3594]], "relaxed_in": "r²SCAN", "starting_structure": "a calculated one from the Alexandria database"}, "ground_state": {"method": "r²SCAN", "program": "our DFT code", "energy_above_hull_meV_per_atom": 117, "magnetic_order": "ferrimagnetic", "kind_of_order_is_decided_in_this_method": false}, "notes_on_the_results": {"notes": ["Within 1.5 eV of the Fermi level the density of states, per eV and atom and averaged over about 0.1 eV, is highest (1.66) at +1.10 eV. Within 1.5 eV of the Fermi level it is lowest (0.63) at the lower end of that range.", "The remaining notes are on the crystal's structure and ground state.", "The magnetic order is undecided, since the lowest states are too close to rank with confidence. DFT often gives a metal weak moments that the real one lacks, so this one's may not be real."]}, "run_times": {"this_property": ["Our DFT code, r²SCAN single point with density of states (15 atoms, 150 k-points, 990-point k-mesh for the density of states, spin-polarised): 7.4 min on 16 vCPUs (AMD EPYC)."]}}